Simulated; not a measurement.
{"formula": "AgPF6", "space_group": "Fm-3m", "property": "point defect", "of": {"defect": "F vacancy"}, "method": {"name": "r²SCAN supercell at one k-point, searched from several starting structures in PBEsol, corrected for its size, and set against HSE06's band edges", "program": "VASP 6.6.1, with our DFT code for the band edges and the permittivity, and pydefect 0.10.1 for the correction", "known_error": "Seven anion vacancies' levels were 0.6 eV from measured ones on average; formation energies were 0.5 eV off for Schottky and Frenkel pairs, nearly all in halides, and a like calculation of neutral oxygen vacancies was 0.8 eV off."}, "notes": ["Charges from +1 to −1 were calculated, in a supercell of 48 atoms whose images lie 10.0 Å apart. There, at one mean-value k-point, away from Γ, VASP relaxed four defect structures with PBEsol, and then, with r²SCAN, the best at each charge that the defect held. A relaxation stops, often at its first step in the second functional, once it is predicted to gain under 4 meV more in the first or 8 meV in the second, and that gain is counted. One that runs out of steps may have up to 50 meV left. The size correction (after Kumagai and Oba) uses a static permittivity of 3.9.", "The remaining notes are on the crystal's structure and ground state.", "r²SCAN puts Cu's and Ag's filled d levels too high, so such a compound's gap is typically 1 to 2 eV too narrow, and can close."], "caution": "Some of these results are doubtful; see the notes after them.", "values": {"stable_charges": null, "transition_levels": null, "formation_energy_with_fermi_level_at_valence_band_top_eV": null, "formation_energy_with_fermi_level_in_mid_gap_eV": null}, "structure": {"cell": {"a": 8.142}, "sites": [["Ag", "4a", 0, 0, 0], ["P", "4b", 0.5, 0.5, 0.5], ["F", "24e", 0.3014, 0, 0]], "relaxed_in": "r²SCAN", "starting_structure": "a calculated one from the Materials Project"}, "ground_state": {"method": "r²SCAN", "program": "our DFT code", "energy_above_hull_meV_per_atom": 34, "magnetic_order": "none"}, "notes_on_the_results": {"notes": ["The band edges are HSE06's, by our DFT code, 5.5 eV apart. Aligned by the mean electrostatic potential, HSE06's valence-band top lies 1.17 eV below r²SCAN's, and its conduction-band bottom 0.53 eV above r²SCAN's, whose gap is 3.77 eV with the supercell's settings. Unless it is said below, a deep level stays put while those edges move, so its depth changes by that edge's shift.", "The defect's levels aren't settled, since at a charge of −1 the whole cell rearranged. Started from the same rearrangement, the perfect supercell falls by 0.10 eV in PBEsol, so at the search's rough settings the crystal itself isn't stable.", "The study goes on without counting those runs of the defect, so none of the numbers below is settled. That leaves no calculated state at a charge of −1, though one there may be stable. It may lie far lower, so any formation energy below may be far too high, and any charge beyond those that were calculated is a guess. As the Fermi level rises through the gap, the defect's charge goes from +1 to 0. (+1/0) lies 2.93 eV above the valence-band top and 2.54 eV below the conduction-band bottom.", "At a charge of +1, its nearest P (at first 1.62 Å away) moves about 0.05 Å inwards. At a charge of 0, with one unpaired electron and 56% of the atoms' spin on one Ag and one P, its nearest P (at first 1.62 Å away) moves about 0.55 Å inwards.", "Formation energy, not settled: 2.07 eV with the Fermi level in mid-gap (−0.67 eV at the valence-band top and 2.26 eV at the conduction-band bottom), under the conditions of growth that favour the defect most, with a chemical potential, counted from the element at 0 K, of −2.57 eV for F, in equilibrium with elemental Ag and solid PF₅ from the Materials Project. Under the conditions that favour it least, it costs 1.16 eV more. Where the energy is below zero, the defect would form until it had moved the Fermi level.", "At a charge of 0 the defect can capture a hole from the valence-band top, which frees 2.93 eV. Its luminescence isn't settled, since its levels aren't, so these numbers are only for information. The atoms then move, by 12.8 amu^½ Å in mass-weighted distance, and give 2.03 eV to phonons, so the emission peaks at 0.90 eV. Of that relaxation, 0.59 eV is the correction for the cell's size, mostly for the ions' polarisation beyond it. The motion and its forces are only those within the cell. By the forces that set off that motion, the phonons' mean energy is 41 meV, and so the Huang–Rhys factor is 49. That makes the band 0.68 eV wide at half its height in the cold, and 0.84 eV at 300 K. The two states' parabolas cross 0.10 eV up, which is the classical barrier to capture without light. Any error in HSE06's gap passes into these energies.", "At a charge of −1 at least one starting structure didn't settle, or rearranged the whole cell, and is left out.", "These further numbers aren't settled. A state at a charge of −1 isn't counted, since the whole cell rearranged. If it is counted, then by r²SCAN's own states, at +1, 0 and −1, (+1/−1) lies 2.57 eV below the conduction-band bottom. A rearranged cell's energy may include the 0.10 eV that the perfect supercell gains too.", "The remaining notes are on the crystal's structure and ground state.", "The crystal lies 34 meV per atom above another structure of this formula, one from Alexandria in space group R-3."]}, "run_times": {"this_property": ["Our DFT code, r²SCAN single point (8 atoms, 4×4×4 k-mesh): 4 s on 4 vCPUs (AMD EPYC).", "Our DFT code, HSE06 single point (8 atoms, 4×4×4 k-mesh): 6 s on 16 vCPUs (AMD EPYC).", "Our DFT code, r²SCAN single point with band energies (8 atoms, 5×5×5 k-mesh, bands at 4 k-points): 5 s on 4 vCPUs (AMD EPYC).", "Our DFT code, r²SCAN DFPT Γ-point phonons, permittivity and Born charges with their ground state (8 atoms, 4×4×4 k-mesh, further k-points of its own for the field's response): 26 s on 4 vCPUs (AMD EPYC).", "pydefect, finite-size charge corrections, 6 runs: 2 s each on 4 vCPUs (Intel Xeon), summing to 12 s.", "Its runs, timed or not, include those on the perfect crystal, and any on an element, but not those behind its hull of competing phases."]}}